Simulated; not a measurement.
{"formula": "Mg4Ag2Zn2Ga", "space_group": "P-1", "property": "plasma frequency and Fermi velocity", "method": {"name": "r²SCAN", "program": "The DFT code and BoltzTraP2 26.3.1", "known_error": "In our tests on 28 metals, its plasma frequencies missed the measured ones by 13% in the median and were mostly too high, most of all in the magnets Fe and FeSn, at 1.7 and 2.6 times the measured."}, "notes": ["BoltzTraP2 interpolated the bands from 12344 irreducible k-points. The sums over the Fermi surface are at 300 K, without spin–orbit coupling. The plasma frequency is Drude's, unscreened. All electrons are taken to have one mean free path λ, which isn't calculated. Correlations that make electrons heavier are left out."], "structure": {"cell": {"a": 5.197, "b": 5.217, "c": 6.637, "alpha": 71.27, "beta": 72.84, "gamma": 82.84}, "sites": [["Mg", "2i", 0.3319, 0.772, 0.6913], ["Mg", "2i", 0.4035, 0.7994, 0.2184], ["Ag", "2i", 0.2081, 0.3809, 0.13], ["Zn", "2i", 0.1663, 0.332, 0.578], ["Ga", "1a", 0, 0, 0]], "relaxed_in": "r²SCAN", "starting_structure": "a calculated one from the Alexandria database"}, "values": {"plasma_frequency_eV": 5.28, "rms_fermi_velocity_1e5_m_per_s": 8.95, "resistivity_times_mean_free_path_1e-16_ohm_m2": 16.8, "lowest_plasma_frequency_eV": 4.36, "highest_plasma_frequency_eV": 5.98, "resistivity_times_mean_free_path_along_best_axis_1e-16_ohm_m2": 13.8, "resistivity_times_mean_free_path_along_worst_axis_1e-16_ohm_m2": 22.4}, "ground_state": {"method": "r²SCAN", "program": "dft", "energy_above_hull_meV_per_atom": 112, "magnetic_order": "none"}, "notes_on_the_results": {"notes": ["The plasma frequency is 5.98 eV at 10° from [11−1], 5.35 at 11° from [1−10] and 4.36 at 10° from [111], with a root mean square of 5.28. On their own k-mesh, these sums have 0.24 states per eV and atom at the Fermi level.", "The resistivity times λ is 13.8 × 10⁻¹⁶ Ω m² at 13° from [11−1], 16.3 at 15° from [1−10] and 22.4 at 10° from [111], with a harmonic mean of 16.8."]}, "run_times": {"this_property": ["r²SCAN single point with band energies, 19 runs (9 atoms, 300 k-points): from 9 s (bands at 320 k-points) to 33 s (bands at 1,763 k-points) on 16 vCPUs (AMD EPYC), summing to 7.2 min.", "BoltzTraP2, band interpolation and Boltzmann transport, 3 runs (9 atoms, 5 bands): from 11 s (244 irreducible k-points) to 23 s (1,948 irreducible k-points) on 4 vCPUs (AMD EPYC), summing to 46 s.", "BoltzTraP2, band interpolation and Boltzmann transport, 2 runs (9 atoms, 5 bands): 78 s (5,748 irreducible k-points) and 7.5 min (12,344 irreducible k-points) on 32 vCPUs.", "Together these used 6.6 vCPU-hours."]}}